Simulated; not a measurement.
{"formula": "Rb2AuInI6", "space_group": "P1", "property": "orbital make-up of the electronic states", "method": {"name": "r²SCAN+rVV10, with Löwdin's projections of the states", "program": "our DFT code", "known_error": "In our tests on 61 crystals, our DFT code and VASP agreed within 0.05 eV on a centre and 1 point on a share nine times in ten, but another choice of orbitals often changes a share by 10 to 60% of itself, and typically moves a centre by 0.1 eV, or by 0.3 for an early metal's d and 0.7 for a metal's p."}, "notes": ["Our DFT code projects the states on free atoms' orbitals, made orthogonal by Löwdin's method, and our own script averages over energy, so counts and shares are approximate.", "A shell's centre is the mean energy of the middle 80% of its filled states, over all its element's atoms, and its marks are the means around their 10% and 90% points. Its count includes its share of the bonds, so a formally empty shell has one too.", "Energies are from the valence-band top, and states are counted down to −12 eV, or −17 for Rb 4p, In 5s, In 5p and I 5p. A shell may have gaps between its marks, so its centre is a mean and needn't be a level. Weight in a distant band can pull a mark far out, and the centre too.", "The shares of the highest filled and the lowest empty state are means over any states that are degenerate with them. Those within 0.3 eV can differ, since a flatter band nearby can outweigh that state.", "The rest of the states lies in shells that aren't named, such as most elements' outer s, or in no orbital, as between the atoms. Most metals' empty p shells aren't projected on, so their neighbours' counts and shares take in part of that weight.", "These states are calculated without spin–orbit coupling, which would split Au 5d, I 5p, In 5p and Rb 4p.", "The remaining notes are on the crystal's structure and ground state.", "In our tests on compounds of Rh, Ir, Pd, Pt or Au with oxygen or a halogen, the gap in r²SCAN+rVV10 was typically 30 to 50% narrower than HSE06's, which may itself be too wide.", "With spin–orbit coupling a gap in r²SCAN+rVV10 is usually too narrow, so it needn't be nearer the real one than the gap without."], "caution": "The crystal's structure or ground state is in some doubt; see the notes after the results.", "structure": {"cell": {"a": 7.749, "b": 8.599, "c": 8.255, "alpha": 62.17, "beta": 80.85, "gamma": 64.09}, "sites": [["Rb", "1a", 0, 0, 0], ["Rb", "1a", 0.3716, 0.1645, 0.371], ["Au", "1a", 0.4549, 0.4217, 0.8723], ["In", "1a", 0.7759, 0.4347, 0.3397], ["I", "1a", 0.42, 0.7578, 0.8002], ["I", "1a", 0.3903, 0.5937, 0.3701], ["I", "1a", 0.4962, 0.079, 0.9607], ["I", "1a", 0.8853, 1.0443, 0.4481], ["I", "1a", 0.9495, 0.4522, 0.5923], ["I", "1a", 0.9664, 0.5516, 0.0288]], "relaxed_in": "r²SCAN+rVV10", "starting_structure": "a calculated one from the Alexandria database"}, "values": {"filled_shells": {"Rb 4p": {"electrons_per_atom": 6.0, "centre_eV": -10.41, "lower_mark_eV": -10.5, "upper_mark_eV": -10.4}, "Au 5d": {"electrons_per_atom": 9.7, "centre_eV": -2.24, "lower_mark_eV": -3.6, "upper_mark_eV": -0.8}, "In 5s": {"electrons_per_atom": 1.1, "centre_eV": -6.17, "lower_mark_eV": -12.5, "upper_mark_eV": -5.1}, "In 5p": {"electrons_per_atom": 1.7, "centre_eV": null, "lower_mark_eV": null, "upper_mark_eV": -2.1}, "I 5p": {"electrons_per_atom": 5.4, "centre_eV": -1.72, "lower_mark_eV": -3.5, "upper_mark_eV": -0.5}}, "shares_within_0.3_eV_of_the_valence_band_top_percent": {"I 5p": 80, "Au 5d": 17, "the rest": 3}, "shares_within_0.3_eV_of_the_conduction_band_bottom_percent": {"I 5p": 47, "In 5s": 42, "In 5p": 1, "Au 5d": 1, "the rest": 10}, "shares_of_the_highest_filled_state_percent": {"I 5p": 79, "Au 5d": 15, "the rest": 5}, "shares_of_the_lowest_empty_state_percent": {"I 5p": 45, "In 5s": 41, "Au 5d": 1, "the rest": 13}}, "ground_state": {"method": "r²SCAN+rVV10", "program": "our DFT code", "energy_above_hull_meV_per_atom": 47, "magnetic_order": "none"}, "notes_on_the_results": {"notes": ["Part of In 5p lies far down, among the s bands, which pull its lower mark down to −12.1 eV, and can pull its centre too, which comes out at −5.21 eV, so neither is given as a value.", "The highest energy at which Rb 4p holds most of the states is −10.29 eV, and the next band begins 4.75 eV above that.", "The remaining notes are on the crystal's structure and ground state.", "The crystal's relaxation moved far from the starting structure."]}, "run_times": {"this_property": ["Our DFT code, r²SCAN+rVV10 single point with density of states (10 atoms, 4×4×4 k-mesh, 8×8×8 k-mesh for the density of states): 4.2 min on 16 vCPUs (Intel Xeon)."]}}